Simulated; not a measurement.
{"formula": "Ru4Ga3B2", "space_group": "P4/mmm", "property": "optical response and colour of a metal", "method": {"name": "r²SCAN", "program": "dft", "known_error": "In our tests on 21 metals, its reflectance near 633 nm missed the measured one by 4 percentage points in the median, but by 19 to 28 in copper, TiN and AuAl₂, and in an earlier test by 38 in VN."}, "notes": ["The spectrum is that of independent particles, without local fields or spin–orbit coupling. The free electrons' damping isn't calculated, but taken as 0.1 eV. The transitions between bands are smeared by 0.1 eV, and their lifetimes, which would smooth peaks and dips, are left out.", "A reflectance is a flat surface's at normal incidence, and the colour is that of its mirror reflection in daylight. They and ε are means over polarisations. The film is free-standing and has that mean ε, and the sunlight is AM1.5G. The sphere is far smaller than the wavelength, and a value for a range is a mean over photon energy.", "The lowest plasmon is taken as the first energy at which ε₁ rises through zero with an ε₂ under 2, or under 5 if that zero is sharp. The strongest peak of energy loss can lie far higher. Over 8 eV ε₁ often grazes zero, so the plasmon can be many eV wide, and another zero could have counted. Its energy hasn't been tested against measurement."], "structure": {"cell": {"a": 8.553, "c": 2.918}, "sites": [["Ru", "4j", 0.3223, 0.3223, 0], ["Ru", "4l", 0.2558, 0, 0], ["Ga", "1b", 0, 0, 0.5], ["Ga", "1d", 0.5, 0.5, 0.5], ["Ga", "4o", 0.1485, 0.5, 0.5], ["B", "4k", 0.1923, 0.1923, 0.5]], "relaxed_in": "r²SCAN", "starting_structure": "a guess, made by putting other elements into another crystal's structure, and relaxing or resizing it with learned potentials"}, "values": {"unscreened_plasma_energy_of_free_electrons_eV": 3.43, "least_unscreened_plasma_energy_over_polarisations_eV": 2.81, "polarisation_of_plasmon_and_onset": "along c", "lowest_plasmon_eV": 21.73, "interband_onset_eV": null, "reflectance_percent": {"450 nm": 45, "550 nm": 42, "633 nm": 46, "650 nm": 47}, "permittivity_at_633_nm": {"ε1": 4.7, "ε2": 16}, "interband_ε2": {"0.5 eV": 39, "0.75 eV": 26, "1 eV": 22, "1.25 eV": 25, "1.5 eV": 23, "2 eV": 16, "3 eV": 15, "5 eV": 11}, "colour_CIELAB": {"L*": 72, "a*": 3, "b*": -1, "C*": 3}, "sunlight_absorbed_by_an_opaque_piece_percent": 50, "daylight_through_a_10_nm_film_percent": 30, "width_of_hyperbolic_range_eV": 0.0, "absorption_of_a_small_sphere_in_water_um2_per_um3": {"400 to 700 nm": 12, "700 to 1350 nm": 5.4}, "mean_interband_ε2_from_800_to_2500_nm": 25}, "ground_state": {"method": "r²SCAN", "program": "dft", "energy_above_hull_meV_per_atom": 66, "magnetic_order": "none"}, "notes_on_the_results": {"notes": ["The free electrons' plasma energy is 3.43 eV (2.8 across c and 4.4 along c). The plasmon is given for light polarised along c, where the crystal conducts best. That polarisation's ε₁ first rises through zero at 0.88 eV, but with an ε₂ of 13 that is too damped to count as a plasmon. The lowest zero that is sharp, or has little loss, is the plasmon at 21.73 eV.", "For light polarised along c, the ε₂ of the transitions between bands is already over 1 at 0.3 eV, the lowest energy that is looked at, so no onset is given. A clear window, in which it stays under 1 just above the plasmon, is looked for only where the plasmon lies under 5 eV.", "At 633 nm, depending on the polarisation, it reflects 48% across c and 43% along c, a contrast of 4 points by the unrounded values.", "The absorption of a small sphere of it in water has no strong, clear peak between 0.5 and 5 eV, but rises to 40 μm² per μm³ by 5 eV. The sphere's plasmon needs ε₁ near −3.5 and a small ε₂.", "From 7.14 eV to 7.67 eV, ε₁ is negative for one polarisation and positive for another, and that is the widest of several such stretches. But to count as hyperbolic it has to be larger in size than ε₂ in both, and no such range is 0.05 eV wide. Within that stretch it comes nearest at 7.40 eV, where ε is 1.8 + 11i across c and −0.64 + 9.2i along c."]}, "run_times": {"this_property": ["r²SCAN single point with independent-particle optics (18 atoms, 288 k-points, 144-point k-mesh for the optics, 220 bands, k·p interpolation between the k-points): 3.0 min on 4 vCPUs (Intel Xeon)."]}}